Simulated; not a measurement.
{"formula": "Ta3N5", "space_group": "Cmcm", "property": "relaxed structure and ground state", "method": {"name": "PBE", "program": "dft", "in_general": "The crystal is relaxed with density functional theory in a plane-wave PAW code, using PBE, a GGA functional, with spin. DFT starts from a learned potential's guess (PET-MAD or PET-OMat) where that lies near the starting structure, and from the starting structure too where the guess goes far. A few collinear magnetic orders are tried wherever a moment survives, and the relaxation keeps the starting symmetry unless such an order lowers it. All this is at 0 K, for perfectly ordered crystals, without zero-point energy, spin–orbit coupling, a Hubbard U or long-range dispersion forces."}, "structure": {"cell": {"a": 3.902, "b": 10.305, "c": 10.339}, "sites": [["Ta", "4c", 0, 0.1977, 0.25], ["Ta", "8f", 0, 0.1334, 0.5595], ["N", "4c", 0, 0.7633, 0.25], ["N", "8f", 0, 0.0469, 0.1193], ["N", "8f", 0, 0.3086, 0.0739]], "relaxed_in": "PBE", "starting_structure": "a measured one from the Crystallography Open Database", "before_relaxation": {"space_group": "Cmcm", "cell": {"a": 3.886, "b": 10.212, "c": 10.262}, "sites": [["Ta", "4c", 0, 0.1971, 0.25], ["Ta", "8f", 0, 0.1346, 0.5591], ["N", "4c", 0, 0.7632, 0.25], ["N", "8f", 0, 0.047, 0.1195], ["N", "8f", 0, 0.3086, 0.0738]]}}, "values": {"volume_Å3_per_atom": 12.99, "density_g_per_cm3": 9.79, "formation_energy_eV_per_atom": -1.038, "band_gap_eV": 1.24, "least_direct_gap_eV": 1.48, "magnetic_order": "none"}, "measured": ["Measured at 16 K: a = 3.886 Å, b = 10.212 Å and c = 10.262 Å (Acta Crystallographica C 47, 2291, 1991; COD 1005006). The relaxed volume is 2.1% larger. In the measured cell, the relaxed fractional coordinates put every atom within 0.02 Å of its measured place."], "notes_on_the_results": {"notes": ["Relaxed Ta₃N₅: space group Cmcm, 16 atoms in the primitive cell, 12.99 Å³ per atom, 9.79 g/cm³", "Neighbours: Ta1 has 6 N (4 at 2.06 and 2 at 2.15 Å) and 6 Ta at 3.27 Å. Ta2 has 6 N at 1.96 to 2.27 Å and 6 Ta (1 at 3.01, 3 at 3.27 and 2 at 3.33 Å). N1 has 4 Ta (2 at 2.06 and 2 at 2.24 Å). N2 has 3 Ta (1 at 1.96, 1 at 2.05 and 1 at 2.06 Å). N3 has 4 Ta (2 at 2.05, 1 at 2.15 and 1 at 2.27 Å).", "Formation energy: −1.038 eV per atom, from bcc Ta (space group Im-3m) and N₂ molecules.", "Magnetism: no moments survive from a start with parallel spins.", "Band gap (PBE): 1.24 eV, indirect, from a point near k = (0.29, 0, 0) to the zone-boundary point k = (0, 1, 0). The least direct gap is 1.48 eV, at a point near k = (0, 0.5, 0). Here k is in the reciprocal axes of the conventional cell."]}, "run_times": {"this_calculation": ["PBE single point, 2 runs (16 atoms): 10 s (48 k-points, spin-polarised) and 11 s (180 k-points) on 4 vCPUs.", "PBE relaxation (16 atoms, 48 k-points, 7 steps): 12 s on 4 vCPUs (Intel Xeon).", "PBE single point with band energies, 3 runs (16 atoms, 48 k-points): from 6 s (bands at 10 k-points) to 12 s (bands at 82 k-points) on 4 vCPUs, summing to 25 s.", "Together these used 3.9 vCPU-minutes."]}}